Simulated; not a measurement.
{"formula": "FrV2Br6", "space_group": "C2/m", "property": "relaxed structure and formation energy", "method": {"name": "r²SCAN+U+rVV10 (U = 1 eV on V)", "program": "dft", "known_error": "On oxides and halides with a U in our tests, it missed measured formation enthalpies by 0.03 eV per atom and volumes by 2% on average."}, "notes": ["DFT took every step of the relaxation. No distortion of lower symmetry was looked for, except any that an order of spins or orbitals brings, so the crystal may be unstable against one.", "The values with spin–orbit coupling rest on a further run, with no atom moved and the spins started along c. All the others leave it out.", "The hull is built from a list of measured and predicted phases of these elements, in the same method. Most of those were relaxed by a learned potential and then loosely by DFT, which in a few left the potential's cell as it was.", "The energies of the metals with a U, and of O₂, F₂ and Cl₂, each have a shift that is fitted to measured formation enthalpies.", "A label such as Br1 counts that element's sites, in the structure's order.", "The formation energy is relative to bcc Fr (a calculated form, as the solid has never been made), V's fitted energy and solid Br₂.", "Our list of phases has no other structure of this formula, so none was compared.", "Nearly all the compounds of Fr from which the hull is built are copies of like elements' compounds, so a missing competing phase is likelier than usual.", "Francium has no stable isotope, so this crystal is radioactive.", "r²SCAN+U+rVV10 can choose the wrong magnetic order, or give one to a crystal that really has none.", "With a U, an order of the d orbitals can distort a crystal far more than it really does."], "caution": "Some of these results are doubtful; see the notes after them.", "values": {"formation_energy_eV_per_atom": -1.291, "energy_above_hull_meV_per_atom": 62, "band_gap_eV": 0.0, "states_at_fermi_level_per_eV_per_atom": 0.41, "unenhanced_sommerfeld_coefficient_mJ_per_K2_per_mol_of_atoms": 0.97, "density_g_per_cm3": 4.16, "volume_Å3_per_atom": 35.67, "magnetic_order": "ferromagnetic", "kind_of_order_is_decided_in_this_method": false, "net_moment_μB_per_formula_unit": 5.0, "formation_energy_with_spin_orbit_eV_per_atom": -1.287, "band_gap_with_spin_orbit_eV": 0.0, "states_at_fermi_level_with_spin_orbit_per_eV_per_atom": 0.41, "dimensions_of_bonding": 3, "is_polar": false, "nearest_neighbours_Å": {"V–Br": 2.58, "Fr–Br": 3.63}, "neighbours": {"Fr": "6 Br at 3.63 Å", "V": "6 Br (2 at 2.58 and 4 at 2.59 Å) [VBr₆ octahedron, angles 83 to 96°]", "Br1": "2 V at 2.59 Å (97° apart) and 1 Fr at 3.63 Å", "Br2": "2 V at 2.58 and 2.59 Å (96° apart) and 1 Fr at 3.63 Å"}, "shortest_distances_of_other_pairs_Å": {"V–V": 3.84}, "lowest_mixture_of_other_formulas": [{"formula": "FrVBr3", "space_group": "P6_3/mmc", "share_of_atoms": 0.556, "formation_energy_eV_per_atom": -1.596, "structure_is_by_analogy": true}, {"formula": "VBr3", "space_group": "P-1", "share_of_atoms": 0.444, "formation_energy_eV_per_atom": -1.048, "structure_is_by_analogy": true}], "energy_above_that_mixture_meV_per_atom": 62}, "structure": {"cell": {"a": 6.662, "b": 11.558, "c": 8.339, "beta": 90.35}, "sites": [["Fr", "2a", 0, 0, 0], ["V", "4h", 0, 0.3329, 0.5], ["Br", "4i", 0.3708, 0, 0.3204], ["Br", "8j", 0.1815, 0.1815, 0.6764]], "relaxed_in": "r²SCAN+U+rVV10 (U = 1 eV on V)", "before_relaxation": {"source": "a guess, made by putting other elements into another crystal's structure, with its cell estimated from like compounds, by learned potentials and a fit to DFT's volumes", "space_group": "P-31m", "cell": {"a": 6.811, "c": 8.249}, "sites": [["Fr", "1a", 0, 0, 0], ["V", "2d", "1/3", "2/3", 0.5], ["Br", "6k", 0.367, 0, 0.3219]]}}, "notes_on_the_results": {"notes": ["The states at the Fermi level are averaged over about 0.1 eV. Its bands overlap so little that this average may be what gives it most of them, so they and the Sommerfeld coefficient are only rough.", "The crystal's structure is within 0.1 Å of space group P-31m.", "The crystal's relaxation began in space group P-31m with 9 atoms in the primitive cell, and didn't keep that symmetry.", "Through its 6 Br, V shares edges with 3 V. That count leaves out Fr.", "The magnetic order is undecided, since the lowest states are too close to rank with confidence.", "Occupations of the d shells' natural orbitals, out of 1 for each spin, with U = 1 eV on V: V, majority 0.99 × 2, 0.60, 0.24 × 2 and minority 0.18, 0.17, 0.05, 0.04 × 2.", "The electrons with a U may settle in several states, and this is the lowest that a search found in this cell. The orbitals with a U have less symmetry than the starting structure, and the atoms were free to follow.", "Any gap is under 0.05 eV, as the valence and conduction bands touch or nearly do.", "The crystal comes out as a metal with its U, which suits insulators: a U favours moments, and an order of charges or orbitals that would open a gap can be missed."]}, "run_times": {"relaxation_and_ground_state": ["r²SCAN+U+rVV10 single point, 13 runs (9 atoms): from 21 s (48 k-points, spin-polarised) to 2.4 min (60 k-points, spin-polarised, light settings) on 4 vCPUs, summing to 14 min.", "r²SCAN+U+rVV10 single point, 16 runs (spin-polarised, light settings): from 13 s (18 atoms, 40 k-points) to 3.3 min (36 atoms, 20 k-points) on 16 vCPUs, summing to 8.8 min.", "r²SCAN+U+rVV10 search for the lowest filling of the orbitals, 3 runs (9 atoms, 12 k-points, spin-polarised, light settings): 58 s to 5.0 min each on 4 vCPUs, summing to 8.3 min.", "r²SCAN+U+rVV10 relaxation, 6 runs (spin-polarised): from 95 s (9 atoms, 360 k-points, 2 steps) to 5.2 min (9 atoms, 150 k-points, 11 steps) on 16 vCPUs, summing to 16 min.", "r²SCAN+U+rVV10 single point with band energies, 3 runs (9 atoms, 360 k-points, spin-polarised): from 62 s (bands at 15 k-points) to 88 s (bands at 56 k-points) on 16 vCPUs (Intel Xeon), summing to 3.8 min.", "r²SCAN+U+rVV10 single point with density of states (9 atoms, 75 k-points, 600-point k-mesh for the density of states, spin-polarised): 62 s on 16 vCPUs (Intel Xeon).", "r²SCAN+U+rVV10+SOC single point with density of states (9 atoms, 75 k-points, 600-point k-mesh for the density of states): 4.8 min on 16 vCPUs (Intel Xeon).", "Together these used 11 vCPU-hours."]}}